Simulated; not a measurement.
{"formula": "HfTiMoAl", "space_group": "F-43m", "property": "plasma frequency and Fermi velocity", "method": {"name": "r²SCAN", "program": "The DFT code and BoltzTraP2 26.3.1", "known_error": "In our tests on 28 metals, its plasma frequencies missed the measured ones by 13% in the median and were mostly too high, most of all in the magnets Fe and FeSn, at 1.7 and 2.6 times the measured."}, "notes": ["BoltzTraP2 interpolated the bands from 104 irreducible k-points. The sums over the Fermi surface are at 300 K, without spin–orbit coupling. The plasma frequency is Drude's, unscreened. All electrons are taken to have one mean free path λ, which isn't calculated. Correlations that make electrons heavier are left out."], "values": {"plasma_frequency_eV": 3.53, "rms_fermi_velocity_1e5_m_per_s": 3.43, "resistivity_times_mean_free_path_1e-16_ohm_m2": 14.5}, "structure": {"cell": {"a": 6.509}, "sites": [["Hf", "4a", 0, 0, 0], ["Ti", "4b", 0.5, 0.5, 0.5], ["Mo", "4c", 0.25, 0.25, 0.25], ["Al", "4d", 0.75, 0.75, 0.75]], "relaxed_in": "r²SCAN", "starting_structure": "a calculated one from the Alexandria database"}, "ground_state": {"method": "r²SCAN", "program": "dft", "energy_above_hull_meV_per_atom": 59, "magnetic_order": "none"}, "notes_on_the_results": {"notes": ["On their own k-mesh, these sums have 0.70 states per eV and atom at the Fermi level."]}, "run_times": {"this_property": ["r²SCAN single point with band energies, 3 runs (4 atoms, 9×9×9 k-mesh): from 9 s (bands at 45 k-points) to 18 s (bands at 320 k-points) on 4 vCPUs (Intel Xeon), summing to 37 s.", "BoltzTraP2, band interpolation and Boltzmann transport, 2 runs (4 atoms, 3 bands): 4 s (104 irreducible k-points) and 6 s (45 irreducible k-points) on 4 vCPUs (AMD EPYC).", "Together these used 3.1 vCPU-minutes."]}}